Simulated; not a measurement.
{"material": "amorphous Al₃O₃N", "defect": "interstitial O", "method": "These results are calculated by density functional theory, in the hybrid HSE06 unless a key names another functional. The film is modelled by 6 periodic cells, with no surface, which were chosen from 12 for a low energy and a wide gap. First the learned potential PET-MAD-S 1.6 quenched them from the melt at about 60 K/ps, with springs to keep hot anions from pairing. r²SCAN then aged each by keeping whichever of over 100 local disturbances lowered it, and r²SCAN+rVV10 relaxed it to zero stress. Plain r²SCAN then relaxed its atoms once more. Each site is a random hollow of a cell. The film only relaxes about the defect, and isn't melted or annealed with it. The search can move the defect by a bond or more, and to another place at each charge. Our plane-wave PAW DFT code relaxed each charge at fixed volume and spin, first in r²SCAN (500 eV) from distorted starts and from the neighbouring charges' structures, and then in HSE06 (450 eV) from the best of those, at the k-point (¼, ¼, ¼), with Γ too for the band edges. Spin–orbit coupling and zero-point motion are left out. Charged cells have Kumagai and Oba's correction, and vertical levels that of Gake et al., both in our own code, with the film's dielectric constants from perturbation theory in r²SCAN, at Γ in one to three of its cells. A carrier that is trapped away from the defect gets a point charge of its own, even in a neutral cell. Where such a neutral has one pair and no spin, the defect's point charge is shifted by the dipole of the ions' moves. With a distant carrier the correction is rough, and can be off by more than the error stated below.", "known_error": "In our tests, mostly on vacancies, H and main-group guests in oxides and nitrides, a site's thermodynamic level in HSE06 moved by 0.05 eV in VASP at the same structures (root mean square), by 0.2 in a cell four times as large, and by 0.2 with 60% more starts, which moved a mean of six sites by 0.1. Most hardly moved, and a few by 1 eV or more. Those starts moved HSE06's vertical levels by 0.4 eV, and formation energies in both HSE06 and r²SCAN by 0.2, apart from two sites in Si₃N₄. Where we compared them, HSE06's gaps of such cells lay from about 1.5 eV under measured ones (SiO₂ and AlN) to about 1 over (Nb₂O₅), so whether a level near an edge is in a real film's gap isn't settled.", "check_against_measurements": "We found no measured level of an identified defect in an amorphous nitride. In HSE06, eleven vertical levels in amorphous oxides were 0.9 eV from measured absorption, photoemission and detrapping energies (root mean square), which misses our bar of 0.6, though an absorption also has the attraction that these leave out. The error in a change was 1.2 eV, against 2.1 for predicting none. HSE06's thermodynamic levels in two silicate glasses failed against redox potentials in melts: under 80% of pairs were in order, and changes were worse than predicting none. A melt compensates each charge and these cells don't, and the errors follow the defect's charge, by about 1 eV for each unit.", "definitions": "A level is the Fermi level at which two relaxed charges are equal in energy, whatever barrier lies between them. A vertical level keeps the atoms of its first charge, and has no attraction between electron and hole. Each method's edges are its own highest filled and lowest empty levels of the same cell with nothing added. They can be tail states, and they and the film's own traps can lie on the miscoordinated atoms that a fast quench leaves. U is the level at which a charge gains an electron less that at which it loses one. It is given only at sites where every carrier is on or beside the defect, so its mean needn't be the difference of the mean levels. A carrier counts as spread if under about half of it lies in a sphere of 15 atoms' volume. So small a cell can't hold a shallow, hydrogen-like state. A state with no unpaired electron is spin-restricted. Each method has its own state of each charge, which is the lowest that it found before any correction, except that one with a spread carrier has to be 0.7 eV lower to count, and one with a carrier trapped elsewhere 0.5 eV. Charges that weren't tried can be lower, as the film itself can trap further carriers. A bond is any contact within 0.45 Å of the covalent radii's sum that no third atom bridges at over 80°. But two cations, or two anions, that have two N or O neighbours in common count as bonded only if they share a filled orbital near the gap. Formation energies have the Fermi level at the method's own valence edge, and exchange atoms with O₂ molecules. They leave out what the glass itself gained, where undoing the defect shows a gain. An atom's spin or share is that in its Voronoi cell. Where a state lists contacts between the film's cations, two that have an N or O neighbour in common appear only if they share a filled orbital near the gap. A real bond can be missing from that list.", "charges_tried": ["+1", "0", "−1", "−2"], "site": "1 of 6", "place_angstrom": [8.5, 1.66, 3.56], "the_host_cells_atoms_by_number_of_bonds_in_r2scan": {"Al": {"4": 28, "5": 18, "6": 2}, "N": {"4": 16}, "O": {"3": 42, "4": 6}}, "structure_before_relaxing_made_from_the_r2scan_host": {"lattice_angstrom": [[10.774, 0.157, -0.122], [0.156, 10.521, -0.106], [-0.125, -0.107, 10.393]], "positions_angstrom": {"Al1": [5.99, 8.97, 6.45], "Al2": [10.01, 6.45, 3.83], "Al3": [9.03, 1.43, 5.79], "Al4": [8.91, 4.78, 9.29], "Al5": [5.64, 1.36, 5.29], "Al6": [7.68, 0.82, 0.96], "Al7": [2.91, 2.69, 2.61], "Al8": [1.27, 5.14, 8.08], "Al9": [4.89, 2.21, 9.53], "Al10": [9.44, 9.03, 2.05], "Al11": [3.37, 8.53, 4.75], "Al12": [6.07, 7.65, 3.89], "Al13": [5.68, 3.26, 1.41], "Al14": [7.52, 6.14, 5.97], "Al15": [10.36, 1.23, 1.78], "Al16": [0.39, 3.53, 4.42], "Al17": [7.42, 10.26, 3.69], "Al18": [6.94, 5.5, 3.08], "Al19": [7.24, 8.26, 1.04], "Al20": [1.81, 1.63, 10.02], "Al21": [9.11, 9.63, 8.13], "Al22": [4.69, 8.65, 9.72], "Al23": [5.06, 0.33, 1.96], "Al24": [8.85, 3.89, 2.1], "Al25": [1.78, 0.96, 4.71], "Al26": [5.54, 5.31, 9.24], "Al27": [4.84, 6.03, 6.11], "Al28": [10.25, 7.15, 7.22], "Al29": [6.33, 3.28, 6.9], "Al30": [2.38, 6.76, 10.2], "Al31": [2.74, 8.06, 7.6], "Al32": [7.39, 7.44, 8.73], "Al33": [1.24, 9.18, -0.06], "Al34": [1.91, 7.12, 2.56], "Al35": [1.87, 6.08, 5.5], "Al36": [10.3, 6.59, 0.78], "Al37": [6.49, 0.01, 8.87], "Al38": [3.19, 3.37, 5.77], "Al39": [1.0, 2.23, 6.86], "Al40": [0.38, 3.56, 1.07], "Al41": [0.56, 10.11, 7.22], "Al42": [9.68, 1.63, 9.02], "Al43": [9.36, 4.03, 6.96], "Al44": [2.33, 10.33, 2.22], "Al45": [8.98, 8.81, 5.14], "Al46": [3.57, 0.42, 7.5], "Al47": [3.39, 4.56, 0.68], "Al48": [4.64, 7.42, 1.71], "N49": [1.4, 6.79, 7.15], "N50": [10.15, 3.0, 5.73], "N51": [7.06, 8.84, 4.82], "N52": [2.11, 2.83, 4.29], "N53": [2.14, 3.19, 0.93], "N54": [9.74, 4.83, 0.56], "N55": [3.16, 6.29, 1.48], "N56": [6.66, 8.75, 9.76], "N57": [10.15, 5.36, 7.97], "N58": [4.9, 3.92, 10.24], "N59": [5.91, 1.47, 0.71], "N60": [2.81, 8.33, 9.42], "N61": [6.42, 7.02, 2.15], "N62": [4.21, 7.85, 6.32], "N63": [7.74, 9.84, 1.96], "N64": [6.2, 5.98, 4.72], "O65": [4.31, 3.71, 2.37], "O66": [7.42, 9.76, 7.37], "O67": [1.89, 8.7, 1.81], "O68": [4.75, -0.51, 8.6], "O69": [4.79, 9.22, 1.15], "O70": [10.84, 9.83, 8.81], "O71": [1.8, 3.84, 6.99], "O72": [7.35, 5.7, 9.3], "O73": [8.72, 5.33, 3.31], "O74": [2.31, 5.14, 9.49], "O75": [9.72, 8.23, 3.62], "O76": [10.38, 10.09, 1.11], "O77": [4.94, 2.91, 5.73], "O78": [0.61, 7.18, 10.34], "O79": [9.13, 6.86, 5.64], "O80": [7.71, 4.49, 6.58], "O81": [4.86, 6.79, 9.92], "O82": [5.05, 10.56, 6.09], "O83": [8.79, 0.1, 4.65], "O84": [4.45, 8.07, 3.44], "O85": [2.8, 10.04, 4.12], "O86": [5.85, 0.78, 3.61], "O87": [10.16, 8.96, 6.5], "O88": [1.85, 0.24, 0.53], "O89": [3.33, 1.58, 9.03], "O90": [7.06, 4.02, 2.12], "O91": [2.33, 9.75, 7.17], "O92": [3.51, 1.04, 2.34], "O93": [2.07, 7.37, 4.32], "O94": [0.46, 5.27, 4.8], "O95": [2.72, 1.62, 6.4], "O96": [0.7, 1.71, 8.53], "O97": [9.4, 0.74, 7.43], "O98": [7.26, 1.95, 5.84], "O99": [10.54, 3.45, 2.64], "O100": [5.31, 4.86, 7.5], "O101": [0.86, 0.83, 3.06], "O102": [0.33, 6.33, 2.46], "O103": [8.96, 7.67, 1.02], "O104": [6.68, 7.24, 7.11], "O105": [3.39, 5.18, 5.51], "O106": [10.62, 2.14, 0.23], "O107": [0.5, 0.65, 5.9], "O108": [8.19, 0.52, 9.65], "O109": [8.87, 3.16, 8.53], "O110": [6.04, 1.97, 8.24], "O111": [8.69, 1.96, 1.89], "O112": [9.06, 7.84, 8.43], "O113": [8.5, 1.66, 3.56]}}, "gap_in_hse06_ev": 4.67, "gap_in_r2scan_ev": 3.72, "levels": [{"charges": "+1/0", "above_valence_edge_in_hse06_ev": 0.64, "below_conduction_edge_in_hse06_ev": 4.03, "above_valence_edge_in_r2scan_ev": -0.02, "notes_on_hse06": ["Here a carrier lies mainly on the film's atoms beyond the defect's first neighbours at charge +1 and 0, in a trap that the film has anyway or that the defect made, or the defect has moved."]}, {"charges": "0/−1", "above_valence_edge_in_hse06_ev": 2.33, "below_conduction_edge_in_hse06_ev": 2.34, "above_valence_edge_in_r2scan_ev": 1.34, "notes_on_hse06": ["Here a carrier lies mainly on the film's atoms beyond the defect's first neighbours at charge 0 and −1, in a trap that the film has anyway or that the defect made, or the defect has moved."]}, {"charges": "−1/−2", "above_valence_edge_in_hse06_ev": 1.92, "below_conduction_edge_in_hse06_ev": 2.75, "above_valence_edge_in_r2scan_ev": 1.36, "notes_on_hse06": ["Here a carrier lies mainly on the film's atoms beyond the defect's first neighbours at charge −1, in a trap that the film has anyway or that the defect made, or the defect has moved."]}, {"charges": "0/−2", "above_valence_edge_in_hse06_ev": 2.12, "below_conduction_edge_in_hse06_ev": 2.54, "above_valence_edge_in_r2scan_ev": 1.35, "notes_on_hse06": ["Here a carrier lies mainly on the film's atoms beyond the defect's first neighbours at charge 0, in a trap that the film has anyway or that the defect made, or the defect has moved."]}], "states_in_hse06": [{"charge": "+1", "unpaired_electrons": 1, "carriers": "some trapped elsewhere in the film", "lowest_of_the_charges_tried_at_fermi_levels": "below 0.64 eV", "formation_energy_in_hse06_ev": -1.9, "formation_energy_in_r2scan_ev": -1.43, "correction_included_in_hse06_ev": 0.86, "bonds_of_the_added_O": "Al at 1.72, Al at 1.80, Al at 2.04 Å", "O_atoms_that_moved_over_1.2_angstrom_and_may_have_moved_the_defect": 1, "new_bonds_between_anions": ["N56–O81 at 1.50 Å"], "atoms_with_most_spin": [{"atom": "N60", "spin": 0.8, "from_the_added_atom_angstrom": 7.9, "bonds": "Al at 1.84, Al at 1.86, Al at 1.86 Å"}], "trapped_pairs": [{"what": "two holes, in a new bond", "mainly_on": [{"atom": "N56", "from_the_added_atom_angstrom": 6.4, "bonds": "O at 1.50, Al at 1.85, Al at 1.90, Al at 1.92 Å"}, {"atom": "O81", "from_the_added_atom_angstrom": 5.7, "bonds": "N at 1.50, Al at 1.89, Al at 2.21 Å"}]}], "other_minima": [{"uncorrected_energy_over_this_in_hse06_ev": 1.24, "unpaired_electrons": 3}, {"uncorrected_energy_over_this_in_hse06_ev": 1.77, "unpaired_electrons": 3}], "unpaired_electrons_tried_in_either_method": [1, 3], "starts": {"HSE06": 3, "r²SCAN": 24}, "largest_force_ev_per_angstrom": 0.056, "relaxed_positions_of_atoms_that_moved_over_0.15_angstrom": {"Al5": [5.76, 2.59, 4.09], "Al9": [4.86, 1.91, 9.58], "Al13": [5.79, 3.32, 1.29], "Al15": [10.34, 1.33, 1.92], "Al18": [6.94, 5.31, 3.08], "Al19": [7.25, 8.07, 1.12], "Al21": [8.95, 9.74, 8.32], "Al22": [4.76, 9.08, 9.78], "Al24": [8.55, 3.55, 2.6], "Al26": [5.65, 5.11, 9.24], "Al29": [6.28, 3.41, 6.8], "Al30": [2.28, 6.89, 10.2], "Al31": [2.82, 8.02, 7.44], "Al32": [7.44, 7.19, 8.59], "Al33": [0.82, 9.37, 0.22], "Al37": [6.37, 0.78, 7.28], "Al46": [3.51, 0.48, 7.64], "Al47": [3.23, 4.61, 0.4], "N53": [2.16, 3.26, 1.06], "N54": [10.07, 4.98, 0.37], "N56": [6.24, 7.89, 9.81], "N58": [4.75, 3.87, 10.24], "N60": [3.31, 8.06, 9.23], "N63": [7.6, 9.77, 1.92], "O65": [4.72, 3.32, 2.76], "O66": [7.31, 9.74, 7.49], "O68": [4.77, 0.01, 9.0], "O72": [7.42, 5.51, 9.19], "O74": [2.21, 5.29, 9.43], "O76": [10.35, 10.14, 1.25], "O77": [4.98, 3.06, 5.59], "O78": [0.61, 7.43, 10.31], "O81": [5.26, 6.77, 10.05], "O82": [5.11, 10.49, 6.44], "O89": [3.16, 1.75, 9.06], "O90": [7.22, 4.25, 1.56], "O91": [2.32, 9.73, 7.43], "O98": [7.3, 1.84, 6.17], "O99": [10.41, 3.33, 2.71], "O108": [8.36, 0.49, 9.74], "O110": [5.88, 2.25, 8.16], "O111": [8.62, 1.81, 1.99], "O113": [7.24, 3.43, 3.83]}}, {"charge": "0", "unpaired_electrons": 0, "carriers": "some trapped elsewhere in the film", "lowest_of_the_charges_tried_at_fermi_levels": "above 0.64 eV and below 2.12 eV", "formation_energy_in_hse06_ev": -1.26, "formation_energy_in_r2scan_ev": -1.44, "correction_included_in_hse06_ev": 0.29, "bonds_of_the_added_O": "Al at 1.72, Al at 1.80, Al at 2.07 Å", "O_atoms_that_moved_over_1.2_angstrom_and_may_have_moved_the_defect": 1, "new_bonds_between_anions": ["N56–O81 at 1.50 Å"], "trapped_pairs": [{"what": "two holes, in a new bond", "mainly_on": [{"atom": "N56", "from_the_added_atom_angstrom": 6.4, "bonds": "O at 1.50, Al at 1.85, Al at 1.92, Al at 1.95 Å"}, {"atom": "O81", "from_the_added_atom_angstrom": 5.6, "bonds": "N at 1.50, Al at 1.84, Al at 2.15 Å"}]}], "unpaired_electrons_tried_in_either_method": [0, 2], "starts": {"HSE06": 3, "r²SCAN": 30}, "largest_force_ev_per_angstrom": 0.015, "relaxed_positions_of_atoms_that_moved_over_0.15_angstrom": {"Al4": [9.05, 4.74, 9.27], "Al5": [5.78, 2.57, 4.09], "Al9": [4.86, 1.87, 9.57], "Al13": [5.79, 3.3, 1.29], "Al18": [6.94, 5.31, 3.08], "Al19": [7.23, 8.07, 1.11], "Al21": [8.98, 9.73, 8.31], "Al22": [4.65, 9.03, 9.76], "Al24": [8.56, 3.54, 2.59], "Al26": [5.65, 5.1, 9.26], "Al29": [6.28, 3.4, 6.81], "Al32": [7.43, 7.19, 8.61], "Al33": [0.96, 9.3, 0.14], "Al37": [6.38, 0.77, 7.28], "Al47": [3.23, 4.6, 0.4], "N54": [10.06, 4.95, 0.38], "N56": [6.2, 7.86, 9.81], "N58": [4.75, 3.84, 10.24], "N60": [3.14, 8.17, 9.29], "O65": [4.73, 3.31, 2.77], "O68": [4.77, -0.02, 8.99], "O72": [7.43, 5.5, 9.17], "O74": [2.21, 5.24, 9.43], "O77": [4.98, 3.05, 5.58], "O78": [0.61, 7.36, 10.33], "O81": [5.32, 6.69, 10.13], "O82": [5.12, 10.5, 6.43], "O89": [3.16, 1.73, 9.04], "O90": [7.22, 4.24, 1.56], "O98": [7.31, 1.84, 6.17], "O99": [10.41, 3.36, 2.72], "O108": [8.39, 0.48, 9.74], "O110": [5.89, 2.24, 8.16], "O111": [8.65, 1.79, 1.97], "O113": [7.26, 3.4, 3.82]}}, {"charge": "−1", "unpaired_electrons": 1, "carriers": "some trapped elsewhere in the film", "formation_energy_in_hse06_ev": 1.07, "formation_energy_in_r2scan_ev": -0.1, "correction_included_in_hse06_ev": 0.32, "bonds_of_the_added_O": "Al at 1.72, Al at 1.80, Al at 2.10 Å", "O_atoms_that_moved_over_1.2_angstrom_and_may_have_moved_the_defect": 1, "atoms_with_most_spin": [{"atom": "N56", "spin": 0.71, "from_the_added_atom_angstrom": 6.8, "bonds": "Al at 1.80, Al at 1.86, Al at 1.91 Å"}, {"atom": "O81", "spin": 0.23, "from_the_added_atom_angstrom": 5.7, "bonds": "Al at 1.78, Al at 1.95 Å"}], "other_minima": [{"uncorrected_energy_over_this_in_hse06_ev": 1.31, "unpaired_electrons": 1, "carriers": "on or beside the defect"}], "unpaired_electrons_tried_in_either_method": [1], "starts": {"HSE06": 2, "r²SCAN": 26}, "largest_force_ev_per_angstrom": 0.05, "relaxed_positions_of_atoms_that_moved_over_0.15_angstrom": {"Al5": [5.79, 2.56, 4.11], "Al9": [4.85, 1.83, 9.58], "Al13": [5.8, 3.26, 1.29], "Al18": [6.96, 5.3, 3.07], "Al19": [7.24, 8.1, 1.08], "Al21": [8.98, 9.73, 8.33], "Al22": [4.67, 8.94, 9.77], "Al24": [8.58, 3.51, 2.6], "Al26": [5.56, 5.18, 9.33], "Al29": [6.25, 3.43, 6.85], "Al32": [7.41, 7.25, 8.64], "Al37": [6.39, 0.78, 7.25], "Al40": [0.34, 3.59, 1.22], "Al47": [3.24, 4.57, 0.41], "Al48": [4.69, 7.28, 1.59], "N54": [10.05, 4.94, 0.38], "N56": [6.47, 8.3, 9.76], "N58": [4.76, 3.78, 10.25], "N60": [2.96, 8.31, 9.37], "O65": [4.75, 3.28, 2.78], "O68": [4.69, -0.05, 8.99], "O77": [4.98, 3.06, 5.6], "O81": [4.95, 6.64, 10.14], "O82": [5.12, 10.5, 6.42], "O89": [3.15, 1.75, 9.04], "O90": [7.23, 4.21, 1.57], "O98": [7.32, 1.87, 6.17], "O99": [10.42, 3.39, 2.74], "O108": [8.41, 0.48, 9.74], "O110": [5.87, 2.21, 8.16], "O111": [8.69, 1.76, 1.97], "O113": [7.28, 3.37, 3.84]}}, {"charge": "−2", "unpaired_electrons": 0, "lowest_of_the_charges_tried_at_fermi_levels": "above 2.12 eV", "formation_energy_in_hse06_ev": 2.99, "formation_energy_in_r2scan_ev": 1.26, "correction_included_in_hse06_ev": 0.56, "bonds_of_the_added_O": "Al at 1.75, Al at 1.82, Al at 1.89 Å", "other_minima": [{"uncorrected_energy_over_this_in_hse06_ev": 0.12, "unpaired_electrons": 0}], "unpaired_electrons_tried_in_either_method": [0], "starts": {"HSE06": 2, "r²SCAN": 15}, "largest_force_ev_per_angstrom": 0.023, "relaxed_positions_of_atoms_that_moved_over_0.15_angstrom": {"Al1": [5.92, 8.99, 6.72], "Al3": [9.06, 1.67, 5.5], "Al6": [7.28, 0.09, 0.33], "Al14": [7.43, 6.51, 5.95], "Al15": [10.39, 1.05, 1.6], "Al17": [7.97, 11.39, 3.1], "Al19": [7.22, 8.18, 1.21], "Al24": [8.73, 3.48, 2.71], "Al29": [6.25, 3.53, 6.83], "Al32": [7.4, 7.43, 8.9], "Al37": [7.43, 1.13, 7.8], "Al43": [9.32, 4.17, 6.89], "Al45": [8.81, 8.99, 5.07], "N50": [10.27, 3.12, 5.79], "N51": [7.08, 8.46, 5.19], "N54": [9.92, 4.88, 0.44], "N56": [6.75, 8.78, 9.95], "O66": [7.42, 9.91, 7.4], "O68": [4.66, -0.92, 8.3], "O76": [10.45, 9.88, 1.02], "O79": [9.21, 6.73, 5.69], "O80": [7.66, 4.65, 6.56], "O86": [6.0, 0.93, 3.55], "O89": [3.42, 1.42, 9.01], "O97": [9.27, 0.92, 7.32], "O98": [7.21, 1.88, 6.17], "O104": [6.56, 7.25, 7.37], "O108": [8.29, 0.61, 9.46], "O110": [6.11, 2.28, 8.25], "O111": [8.76, 1.69, 1.89], "O113": [8.26, 2.48, 4.08]}}]}